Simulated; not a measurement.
{"formula": "Fe2Ni2Cu", "space_group": "C2/m", "property": "orbital make-up of the electronic states", "method": {"name": "r²SCAN, with Löwdin's projections of the states", "program": "our DFT code", "known_error": "In our tests on 61 crystals, our DFT code and VASP agreed within 0.05 eV on a centre and 1 point on a share nine times in ten, but another choice of orbitals often changes a share by 10 to 60% of itself, and typically moves a centre by 0.1 eV, or by 0.3 for an early metal's d and 0.7 for a metal's p."}, "notes": ["Our DFT code projects the states on free atoms' orbitals, made orthogonal by Löwdin's method, and our own script averages over energy, so counts and shares are approximate.", "A shell's centre is the mean energy of the middle 80% of its filled states, over all its element's atoms, and its marks are the means around their 10% and 90% points. Its count includes its share of the bonds, so a formally empty shell has one too.", "Energies are from the Fermi level, and states are counted down to −12 eV. A shell may have gaps between its marks, so its centre is a mean and needn't be a level. Weight in a distant band can pull a mark far out, and the centre too.", "Densities of states are of both spins, and are converged to about 5%, except beside narrow peaks and in dips. Those at the Fermi level are averaged over about 0.1 eV, so beside a steep edge they take in its tail.", "The rest of the states lies in shells that aren't named, such as most elements' outer s, or in no orbital, as between the atoms. Most metals' empty p shells aren't projected on, so their neighbours' counts and shares take in part of that weight.", "The remaining notes are on the crystal's structure and ground state.", "r²SCAN puts the magnetic metals Cr, Fe and Co too low in energy beside many of their compounds, so one that has been made can seem unstable, most of all where that element is among its competing phases.", "r²SCAN can give a metal moments that are too large, or that the real one lacks, and can choose the wrong order."], "values": {"filled_shells": {"Fe 3d": {"electrons_per_atom": 6.7, "centre_eV": -3.11, "lower_mark_eV": -5.1, "upper_mark_eV": -1.0}, "Ni 3d": {"electrons_per_atom": 8.8, "centre_eV": -2.29, "lower_mark_eV": -4.3, "upper_mark_eV": -1.0}, "Cu 3d": {"electrons_per_atom": 9.7, "centre_eV": -3.34, "lower_mark_eV": -4.7, "upper_mark_eV": -1.7}}, "states_at_the_fermi_level_per_eV_per_atom": 0.6, "mean_states_per_eV_per_atom_in_ranges_from_the_fermi_level": {"−1.5 to 0 eV": 1.12, "−0.3 to 0 eV": 0.69, "0 to 0.3 eV": 0.73, "0 to 1.5 eV": 0.71}, "shares_at_the_fermi_level_percent": {"Fe 3d": 42, "Ni 3d": 34, "Cu 3d": 4, "the rest": 20}, "states_at_the_fermi_level_per_eV_per_atom_of_its_element": {"Fe 3d": 0.62, "Ni 3d": 0.51, "Cu 3d": 0.13}}, "structure": {"cell": {"a": 7.666, "b": 3.629, "c": 5.487, "beta": 132.34}, "sites": [["Fe", "4i", 0.2056, 0, 0.6186], ["Ni", "4i", 0.4037, 0, 0.2049], ["Cu", "2a", 0, 0, 0]], "relaxed_in": "r²SCAN", "starting_structure": "a calculated one from the Alexandria database"}, "ground_state": {"method": "r²SCAN", "program": "our DFT code", "energy_above_hull_meV_per_atom": 85, "magnetic_order": "ferromagnetic"}, "notes_on_the_results": {"notes": ["Within 1.5 eV of the Fermi level the density of states, per eV and atom and averaged over about 0.1 eV, is highest (2.39) at the lower end of that range. Within 1.5 eV of the Fermi level it is lowest (0.55) at +1.05 eV."]}, "run_times": {"this_property": ["Our DFT code, r²SCAN single point with density of states (5 atoms, 12×12×12 k-mesh, 21×21×21 k-mesh for the density of states, spin-polarised): 79 s on 16 vCPUs (AMD EPYC)."]}}